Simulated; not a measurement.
{"formula": "LaNi2Cu3", "space_group": "P6/mmm", "property": "orbital make-up of the electronic states", "method": {"name": "r²SCAN, with Löwdin's projections of the states", "program": "our DFT code", "known_error": "In our tests on 61 crystals, our DFT code and VASP agreed within 0.05 eV on a centre and 1 point on a share nine times in ten, but another choice of orbitals often changes a share by 10 to 60% of itself, and typically moves a centre by 0.1 eV, or by 0.3 for an early metal's d and 0.7 for a metal's p."}, "notes": ["Our DFT code projects the states on free atoms' orbitals, made orthogonal by Löwdin's method, and our own script averages over energy, so counts and shares are approximate.", "A shell's centre is the mean energy of the middle 80% of its filled states, over all its element's atoms, and its marks are the means around their 10% and 90% points. Its count includes its share of the bonds, so a formally empty shell has one too.", "Energies are from the Fermi level, and states are counted down to −12 eV, or −17 for La 5d. A shell may have gaps between its marks, so its centre is a mean and needn't be a level. Weight in a distant band can pull a mark far out, and the centre too.", "Densities of states are of both spins, and are converged to about 5%, except beside narrow peaks and in dips. Those at the Fermi level are averaged over about 0.1 eV, so beside a steep edge they take in its tail.", "The rest of the states lies in shells that aren't named, such as most elements' outer s, or in no orbital, as between the atoms. Most metals' empty p shells aren't projected on, so their neighbours' counts and shares take in part of that weight.", "The d shell of La is wide enough to take in part of the neighbours' states, so its weight in the filled states and at the Fermi level can be too high.", "The f shell of La is empty in the free atom, so its count is mixed in from other states, and its weight in the filled states and at the Fermi level depends much on the projection."], "structure": {"cell": {"a": 5.006, "c": 4.056}, "sites": [["La", "1a", 0, 0, 0], ["Ni", "2c", "1/3", "2/3", 0], ["Cu", "3g", 0.5, 0, 0.5]], "relaxed_in": "r²SCAN", "starting_structure": "a calculated one from the Materials Project"}, "values": {"filled_shells": {"La 5d": {"electrons_per_atom": 2.5, "centre_eV": -2.94, "lower_mark_eV": -5.5, "upper_mark_eV": -0.6}, "La 4f": {"electrons_per_atom": 0.2, "centre_eV": -2.02, "lower_mark_eV": -4.0, "upper_mark_eV": -0.6}, "Ni 3d": {"electrons_per_atom": 8.9, "centre_eV": -1.58, "lower_mark_eV": -3.4, "upper_mark_eV": -0.7}, "Cu 3d": {"electrons_per_atom": 9.7, "centre_eV": -3.26, "lower_mark_eV": -4.2, "upper_mark_eV": -1.9}}, "states_at_the_fermi_level_per_eV_per_atom": 0.33, "mean_states_per_eV_per_atom_in_ranges_from_the_fermi_level": {"−1.5 to 0 eV": 1.54, "−0.3 to 0 eV": 0.33, "0 to 0.3 eV": 0.37, "0 to 1.5 eV": 0.57}, "shares_at_the_fermi_level_percent": {"La 5d": 28, "Ni 3d": 24, "Cu 3d": 13, "La 4f": 2, "the rest": 33}, "states_at_the_fermi_level_per_eV_per_atom_of_its_element": {"La 5d": 0.55, "La 4f": 0.039, "Ni 3d": 0.24, "Cu 3d": 0.087}}, "ground_state": {"method": "r²SCAN", "program": "our DFT code", "energy_above_hull_meV_per_atom": 0, "magnetic_order": "none"}, "notes_on_the_results": {"notes": ["Within 1.5 eV of the Fermi level the density of states, per eV and atom and averaged over about 0.1 eV, is highest (3.35) at −1.30 eV. It stays above half of that from −1.58 to −0.98 eV, which reaches beyond those 1.5 eV. Within 1.5 eV of the Fermi level it is lowest (0.32) at −0.10 eV."]}, "run_times": {"this_property": ["Our DFT code, r²SCAN single point with density of states (6 atoms, 576 k-points, 3,600-point k-mesh for the density of states): 32 s on 4 vCPUs (AMD EPYC)."]}}